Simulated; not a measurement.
{"formula": "Ca2W2N5", "space_group": "C2/m", "property": "dilute substitutional solute", "of": {"solute": "Cu"}, "method": {"name": "r²SCAN supercell, relaxed in a fixed cell and corrected for its strain", "program": "dft", "known_error": "In pure non-magnetic metals, plain r²SCAN missed 22 measured heats of solution by 0.13 eV on average and up to 0.5, 32 changes of volume by 0.6 Å³ and up to 3.8, with transition metals' the worst, and 18 bindings with a vacancy by 0.07 eV and up to 0.2, and all three heats at saturation were 0.3 to 0.7 eV too high; no compound was checked."}, "notes": ["One atom of Cu took the place of one of Ca or W or N in a supercell of 54 atoms that repeats every 9.5 Å, and the atoms were relaxed in the fixed cell. Each of five unlike sites was calculated.", "An element's sites are numbered in the order in which the structure lists them.", "The values leave out spin–orbit coupling."], "caution": "Some of these results are doubtful; see the notes after them.", "values": {"replaces": "Ca", "heat_of_solution_from_its_element_eV": 0.49, "chemical_potential_of_the_replaced_atom_for_that_heat_from_its_element_eV": -2.83, "heat_of_solution_at_saturation_eV": 0.49, "change_of_volume_Å3_per_solute_atom": -2.0}, "structure": {"cell": {"a": 12.328, "b": 3.692, "c": 5.834, "beta": 99.97}, "sites": [["Ca", "4i", 0.4243, 0, 0.6902], ["W", "4i", 0.1456, 0, 0.8934], ["N", "2a", 0, 0, 0], ["N", "4i", 0.1132, 0, 0.5854], ["N", "4i", 0.3205, 0, 0.9852]], "relaxed_in": "r²SCAN", "starting_structure": "a calculated one from the Alexandria database"}, "ground_state": {"method": "r²SCAN", "program": "dft", "energy_above_hull_meV_per_atom": 66, "magnetic_order": "none"}, "notes_on_the_results": {"notes": ["Its heat of solution on Ca is 0.49 eV, counted from fcc Cu (space group Fm-3m). By these energies the host lies above a mixture of other phases, and so can't grow in equilibrium. The conditions that those would set stand in for its growth, and of them the one that needs the least of its gas is taken, with a chemical potential, counted from the element at 0 K, of −2.83 eV for Ca, in equilibrium with solid W₂N₃ from the Materials Project, solid Ca₃W₂N₆ (structure by analogy) and solid CaWN₂ from our own calculations. Those conditions are richer in its gas than 1 bar at 1000 K, so that limit isn't kept here. The heat would be 1.91 eV on W, 3.34 eV on N3, 3.67 eV on N2 and 3.76 eV on N1. None of the compounds of Cu that were calculated would form first in that growth, so the heat at saturation is the same. The higher the heat at saturation, the less dissolves. The host lies 66 meV per atom above its competing phases of other formulas, and is taken as level with them for the chemical potentials, which is a convention: setting them by the host and some of those phases could move a heat by many times that much.", "With the Cu on Ca, relaxing moves the nearest atoms: 5 N by between 0.13 Å inwards and 0.19 Å outwards. The Cu ends 1.19 Å off the site, and as nearest neighbours has 2 N at 1.85 to 1.91 Å. By the cell's stress and the host's bulk modulus, each atom of Cu would shrink the crystal by 2.0 Å³, or 14% of a mean atom's volume. The Cu has next to no moment.", "On W the Cu would change the volume by −1.0 Å³, ends 0.52 Å off the site, and has 2 N at 1.86 to 1.98 Å. On N3 it would change the volume by −1.4 Å³, ends 1.96 Å off the site, and has 2 N at 1.89 Å. On N1 it would change the volume by +5.4 Å³, and has 2 W at 2.55 Å, 4 N at 2.93 Å and 4 Ca at 2.97 Å.", "With the Cu on N2, a check fails. Of the 15 atoms over 5.1 Å away, it moves 3 by more than the 0.5 Å that is allowed. The largest such move is Ca's 0.72 Å, so the supercell may be too small for it, or the crystal unstable. That bears only on a much dearer site's figure.", "No site between the atoms was calculated. Each cell was relaxed again after the Cu had been pushed 0.3 Å off its place, so that no symmetry could hold it. That lowered the cell's energy by 0.11 eV for the lone Cu on Ca, and the results above are for that form. A lower form may still have been missed. Zero-point motion and the entropy of vibrations are left out."]}, "run_times": {"this_property": ["Choice of a supercell: 2 s on 16 vCPUs (AMD EPYC).", "r²SCAN single point, 15 runs: from 13 s (9 atoms, 1,080 k-points) to 12 min (54 atoms, 180 k-points, spin-polarised) on 16 vCPUs, summing to 37 min.", "r²SCAN relaxation in a fixed cell, 18 runs (54 atoms, 24 k-points): from 29 s (7 steps) to 4.5 min (spin-polarised, 9 steps) on 16 vCPUs, summing to 38 min.", "Together these used 20 vCPU-hours.", "Its runs, timed or not, include those on the perfect crystal, but not any shared ones behind its elements' energies and its competing phases."]}}